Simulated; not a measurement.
{"formula": "C20H24Mo2N2O8", "space_group": "P-1", "property": "spin–orbit splittings at the band edges", "method": {"name": "r²SCAN with spin–orbit coupling", "program": "dft", "known_error": "In our tests on 11 semiconductors with no atom heavier than tellurium, r²SCAN's split-off energies were typically 5% under the measured ones (in Carrier and Wei, arXiv:cond-mat/0403409), while its gaps are usually too narrow, and its spin splittings have had only one test against measurement (Sakano et al., arXiv:1205.3005)."}, "notes": ["The bands, and so the gap, were made self-consistent with spin–orbit coupling, with no atom moved.", "The crystal has an inversion, which with time reversal keeps every level twofold, so no band's spins are split.", "Coordinates of k are in the reciprocal axes of the conventional cell.", "The remaining notes are on the crystal's structure and ground state.", "The gap in r²SCAN+rVV10 is typically 20 to 30% too narrow, by our tests."], "values": {"r²SCAN_gap_without_the_coupling_eV": 1.67, "r²SCAN_gap_with_the_coupling_eV": 1.67, "valence_top_at": "near k = (0, 0.17, −0.17)", "conduction_bottom_at": "zone-boundary point k = (0.5, 0, 0.5)", "valence_spin_splitting_meV": 0, "valence_spin_splitting_coefficient_α_eV_Å": 0, "conduction_spin_splitting_meV": 0, "conduction_spin_splitting_coefficient_α_eV_Å": 0}, "structure": {"cell": {"a": 7.73, "b": 8.076, "c": 9.647, "alpha": 74.26, "beta": 71.12, "gamma": 73.58}, "sites": [["N", "2i", 0.0624, 0.2351, 0.2062], ["H", "2i", 0.0607, 0.6585, 0.9669], ["H", "2i", 0.1605, 0.1323, 0.3927], ["H", "2i", 0.0774, 0.6194, 0.1996], ["H", "2i", 0.1091, 0.0414, 0.7074], ["H", "2i", 0.147, 0.7817, 0.4272], ["H", "2i", 0.2278, 0.53, 0.3166], ["H", "2i", 0.1768, 0.2432, 0.6257], ["H", "2i", 0.2926, 0.4673, 0.141], ["H", "2i", 0.3231, 0.0476, 0.5635], ["H", "2i", 0.3762, 0.5562, 0.806], ["H", "2i", 0.4167, 0.3682, 0.4683], ["H", "2i", 0.4802, 0.6719, 0.3841], ["Mo", "2i", 0.3883, 0.0852, 0.0586], ["C", "2i", 0.0376, 0.2032, 0.3538], ["C", "2i", 0.0858, 0.68, 0.8467], ["C", "2i", 0.1335, 0.7468, 0.5465], ["C", "2i", 0.2246, 0.5759, 0.1995], ["C", "2i", 0.2305, 0.1024, 0.6597], ["C", "2i", 0.2618, 0.6238, 0.7558], ["C", "2i", 0.2881, 0.6576, 0.6014], ["C", "2i", 0.3224, 0.7258, 0.1294], ["C", "2i", 0.3305, 0.0716, 0.7765], ["C", "2i", 0.4761, 0.5997, 0.4984], ["O", "2i", 0.2452, 0.8754, 0.1646], ["O", "2i", 0.2523, 0.1484, 0.8871], ["O", "2i", 0.509, 0.0329, 0.236], ["O", "2i", 0.4837, 0.6996, 0.0369]], "relaxed_in": "r²SCAN+rVV10", "starting_structure": "a measured one from the Crystallography Open Database"}, "ground_state": {"method": "r²SCAN+rVV10", "program": "dft", "energy_above_hull_meV_per_atom": 174, "magnetic_order": "none"}, "notes_on_the_results": {"notes": ["Without the coupling, neither edge is a threefold level that lies clear of the other bands, so no split-off energy is given.", "The remaining notes are on the crystal's structure and ground state.", "Its volume ends 8% smaller than in the measured structure from which it began. The calculation leaves out thermal and zero-point expansion."]}, "run_times": {"this_property": ["r²SCAN single point, 2 runs (56 atoms): 11 s (3×3×3 k-mesh) and 19 s (80 k-points) on 16 vCPUs (AMD EPYC).", "r²SCAN single point with band energies, 2 runs (56 atoms, 3×3×3 k-mesh): 29 s (bands at 95 k-points) and 58 s (bands at 53 k-points) on 16 vCPUs (AMD EPYC).", "r²SCAN+SOC single point with band energies (56 atoms, 3×3×3 k-mesh, with a search for the band edges over many further k-points): 41 s on 16 vCPUs (AMD EPYC).", "Together these used 42 vCPU-minutes."]}}